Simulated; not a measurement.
{"title": "Oxidant's insertion, on α-cristobalite SiO₂(101) with 4.9 single silanols per nm²: first SiHCl₃ binds at O–H and loses Cl as HCl; and in this step O₃ enters the grafted atom's bond to H", "sort": "oxidant's insertion", "process": "Steps of this sort occur in a co-reactant's half-cycle of atomic layer deposition. These molecules and this surface are one of many combinations that were calculated for comparison, and need not be a working process.", "equation": "O–SiHCl₂* + O₃ → O–SiCl₂(OOOH)*", "notation": "A star marks what is bound to the surface. The atoms before a grafted atom count the surface's hydrogens that its ligands have taken, and it may be bonded to more.", "surface": "α-cristobalite SiO₂(101) with 4.9 single silanols per nm², carrying the product of O–H* + SiHCl₃ → O–SiHCl₂* + HCl. Its Si atom is bonded to one O of the face's own", "molecules": ["SiHCl₃, trichlorosilane (TCS)", "O₃, ozone"], "series": [{"series": "on α-cristobalite SiO₂(101) with 4.9 single silanols per nm²: first SiCl₃L binds at O–H and loses Cl as HCl; and in this step O₃ enters the grafted atom's bond to L", "what_changes": "the ligand L", "here": "H"}, {"series": "on α-cristobalite SiO₂(101) with 4.9 single silanols per nm²: first a precursor of Si binds at O–H and loses Cl as HCl; and in this step O₃ enters the grafted atom's bond to H", "what_changes": "the rest of the precursor", "here": "SiHCl₃"}], "method": {"slab": "The slab was cut from the bulk crystal, with two sheets of tetrahedra. Its lowest layers are held at the bulk's places, and their cut bonds are capped with H. Its top was annealed with the learned potential PET-MAD-S 1.6, and r²SCAN+rVV10 then chose among several forms. The cell has r²SCAN+rVV10's own lattice constants. For this record DFT relaxed all but the 40 held atoms of the slab's 115 (Si₃₃H₁₆O₆₄Cl₂), in a periodic cell of 12.86 by 12.86 Å at 99° (1.63 nm²) that is 27.5 Å high.", "dft": "Plane-wave PAW DFT in our DFT code, with a cutoff of 540 eV (around which the plane waves fade out), the Γ point alone, Gaussian smearing of 0.01 eV and a dipole correction. Each gas is one molecule in a box, at the same cutoff. Structures were converged on r²SCAN+rVV10's own forces, to 0.03 eV/Å unless a doubt says otherwise, by our optimiser, in which a learned potential only chooses the next point. Each energy is then a single point with a search for lower electronic states, magnetic ones included. The values in HSE06-D3(BJ), rev-vdW-DF2, RPBE and ωB97M-V are such single points on r²SCAN+rVV10's structures, and not those methods' own minima or saddles. RPBE has no dispersion term, so can put a state that dispersion binds, as it does a large adsorbed molecule, far too high. The values on a finer k-mesh are single points on the same structures. VASP 6.6.1 repeated r²SCAN+rVV10's single points, with its own PAW datasets and a cutoff of 600 eV.", "search": "Paths were searched with the potential PET-MAD (PET-MAD-S 1.6, learned from r²SCAN without spin), with D3(BJ) added. From 1 choice of reacting atoms it relaxed 224 poses with the bonds half made, tried to climb from 37 of them to saddles, and drove the bonds from 20 other starts, and found 12 paths, repeats included. A second learned potential made 161 further searches for saddles and relaxed 200 poses of the adsorbed gas. The path that is given began as the second potential's proposal. 5 of the lowest paths were then tried in DFT. The record gives one that runs downhill from the gas if there is one, and otherwise the lowest, preferring those without side reactions. Each saddle has a negative curvature in DFT, and was followed down on both sides. A lower path, or another reaction altogether, may exist. Any barrier between the gas and the path's start wasn't searched for in DFT.", "clusters": "A value “on a cluster” is the slab's in ωB97M-V, plus the named method's less ωB97M-V's on H2Cl2O4Si, which is cut from each structure around the reacting atoms, with H on its 1 cut bonds. A gas is its own cluster. Those runs are our DFT code's, all-electron and scalar-relativistic, with the functionals in x2c-TZVPPall with added diffuse functions, and with no counterpoise correction. CCSD(T) is on restricted Hartree–Fock orbitals, with a frozen core and frozen natural orbitals, in x2c-TZVPPall, and MP2 adds the step to x2c-QZVPPall with diffuse functions, without extrapolating. Whatever the cluster leaves out, such as most of a molecule's binding by dispersion, stays the hybrid's.", "zero_point_terms": "They are harmonic, from the vibrations of 8 atoms at and around the reacting bonds, with all the others held. Each is for r²SCAN+rVV10's own states, and needn't suit a method whose value is between others."}, "known_errors": ["This sort of step hasn't been checked against measurements. Where 17 of our saddles' energies from the gas were set against experiments, mostly for small molecules on silicon and metals, r²SCAN+rVV10 was off by 0.38 eV on average (70% of their mean size), and too low in 16. On the same structures the error was 0.30 eV (55%) in rev-vdW-DF2, 0.28 eV (51%) in RPBE.", "In 97 random steps of this kind, searched with one potential, a second search with twice the tries found a path more than 0.1 eV lower, or one with no barrier, in 16, where barriers averaged 0.9 eV. Three slower ones hadn't ended, and neither search can find a mechanism that wasn't among its routes.", "On our structures, mostly of non-metals, VASP's single points repeated 133 of r²SCAN+rVV10's barriers to 0.008 eV on average (1% of their mean size), and 159 reaction energies to 0.012 eV (1%). A finer k-mesh moved such values by under 0.01 eV on average (under 1%), and by 0.17 eV at most.", "Energies are electronic ones, extrapolated to no smearing, with no zero-point, thermal or entropy terms and no spin–orbit coupling. They hold for this slab and coverage, and the slab's size wasn't varied for this case."], "doubts": ["Ozone is partly a diradical, which one determinant describes poorly, so its barriers are less sure than the others'."], "reacting_bonds": {"site_and_mechanism": "with an end oxygen going to each atom", "bonds_to_form": ["Si112–O116", "H113–O118"], "bonds_to_break": ["Si112–H113"]}, "outcome": "One saddle was found on the path.", "values": [{"quantity": "barrier", "definition": "The energy of the saddle less that of the adsorbed complex. The path itself starts 0.12 eV above the latter, and no barrier between those two was calculated.", "eV": {"r²SCAN+rVV10": 0.4, "CCSD(T) on a cluster": null, "HSE06-D3(BJ)": 0.52, "rev-vdW-DF2": 0.36, "RPBE": 0.33, "ωB97M-V": 0.81, "r²SCAN+rVV10 on a finer k-mesh": 0.4, "r²SCAN+rVV10 in VASP": 0.38}, "agreement": "The slab's 4 methods with dispersion span 0.45 eV, or 113% of r²SCAN+rVV10's value.", "zero_point_term_to_add_eV": {"r²SCAN+rVV10": -0.08}}, {"quantity": "saddle's energy from the gas", "definition": "The energy of the saddle less that of the reactants apart. It's negative where the saddle lies below the gas's level.", "eV": {"r²SCAN+rVV10": 0.1, "CCSD(T) on a cluster": null, "HSE06-D3(BJ)": 0.32, "rev-vdW-DF2": 0.13, "RPBE": 0.48, "ωB97M-V": 0.54, "r²SCAN+rVV10 on a finer k-mesh": 0.1, "r²SCAN+rVV10 in VASP": 0.09}, "agreement": "The slab's 4 methods with dispersion agree on the sign, and span 0.44 eV. RPBE, without dispersion, has the same sign as r²SCAN+rVV10.", "zero_point_term_to_add_eV": {"r²SCAN+rVV10": -0.05}}, {"quantity": "reverse barrier", "definition": "The energy of the saddle less that of the path's end.", "eV": {"r²SCAN+rVV10": 3.7, "CCSD(T) on a cluster": null, "HSE06-D3(BJ)": 3.86, "rev-vdW-DF2": 3.32, "RPBE": 3.2, "ωB97M-V": 4.33, "r²SCAN+rVV10 on a finer k-mesh": 3.7, "r²SCAN+rVV10 in VASP": 3.7}, "agreement": "The slab's 4 methods with dispersion span 1.01 eV, or 27% of r²SCAN+rVV10's value.", "zero_point_term_to_add_eV": {"r²SCAN+rVV10": -0.22}}, {"quantity": "largest rise", "definition": "Each method's own largest rise from one state to a later one, between the reactants and the products, among the states that it calculated. In r²SCAN+rVV10 it's from the adsorbed complex to the saddle.", "eV": {"r²SCAN+rVV10": 0.4, "CCSD(T) on a cluster": null, "HSE06-D3(BJ)": 0.52, "rev-vdW-DF2": 0.36, "RPBE": 0.48, "ωB97M-V": 0.81, "r²SCAN+rVV10 on a finer k-mesh": 0.4, "r²SCAN+rVV10 in VASP": 0.38}, "agreement": "The slab's 4 methods with dispersion span 0.45 eV, or 113% of r²SCAN+rVV10's value.", "zero_point_term_to_add_eV": {"r²SCAN+rVV10": -0.08}}, {"quantity": "adsorption energy", "definition": "The energy of the adsorbed complex less that of the reactants apart. It's negative where the gas binds, before it reacts. Only places near the reacting sites were searched.", "eV": {"r²SCAN+rVV10": -0.29, "CCSD(T) on a cluster": null, "HSE06-D3(BJ)": -0.2, "rev-vdW-DF2": -0.22, "RPBE": 0.15, "ωB97M-V": -0.26, "r²SCAN+rVV10 on a finer k-mesh": -0.29, "r²SCAN+rVV10 in VASP": -0.3}, "agreement": "The slab's 4 methods with dispersion agree on the sign, and span 0.09 eV, or 31% of r²SCAN+rVV10's value. RPBE, without dispersion, has the opposite sign to r²SCAN+rVV10.", "zero_point_term_to_add_eV": {"r²SCAN+rVV10": 0.03}}, {"quantity": "reaction energy", "definition": "The energy of the path's end less that of the reactants apart. It's negative where the step releases energy. The product is the minimum in which this path ends, and may not be the lowest.", "eV": {"r²SCAN+rVV10": -3.6, "CCSD(T) on a cluster": null, "HSE06-D3(BJ)": -3.54, "rev-vdW-DF2": -3.19, "RPBE": -2.72, "ωB97M-V": -3.79, "r²SCAN+rVV10 on a finer k-mesh": -3.6, "r²SCAN+rVV10 in VASP": -3.62}, "agreement": "The slab's 4 methods with dispersion agree on the sign, and span 0.60 eV, or 17% of r²SCAN+rVV10's value. RPBE, without dispersion, has the same sign as r²SCAN+rVV10.", "zero_point_term_to_add_eV": {"r²SCAN+rVV10": 0.17}}, {"quantity": "reaction energy to the lowest product found", "definition": "The same equation's energy, to the lowest product of a separate search over sites and conformers, which a learned potential proposed and DFT relaxed. No path to that product was calculated. This case's series take this value. Its route or site, before it relaxed: with an end oxygen going to each atom. In it Si112 is bonded to O105, O116, Cl114 and Cl115; H113 is bonded to O118; O116 is bonded to O117 and Si112; O118 is bonded to H113 and O117.", "eV": {"r²SCAN+rVV10": -3.88, "HSE06-D3(BJ)": -3.81, "rev-vdW-DF2": -3.46, "RPBE": -2.84, "ωB97M-V": -4.09, "r²SCAN+rVV10 on a finer k-mesh": -3.88, "r²SCAN+rVV10 in VASP": -3.9}, "agreement": "The slab's 4 methods with dispersion agree on the sign, and span 0.63 eV, or 16% of r²SCAN+rVV10's value. RPBE, without dispersion, has the same sign as r²SCAN+rVV10."}], "rate_constants": {"about": "log₁₀ of rates in s⁻¹ over one saddle at one site, by harmonic transition-state theory. Each takes its method's energies, and r²SCAN+rVV10's quantum vibrations of the atoms that the zero-point terms cover, with those under 50 cm⁻¹ raised to that. The spread is that of the methods with dispersion. It isn't the whole error, since tunnelling, other paths, anharmonic motion and the other atoms' entropy are left out. None is given where a barrier is too low for the theory, or from a molecule that the method binds by under 3kT. They haven't been checked against measurements, and aren't rates of growth or etching.", "tables": [{"of": "From the gas over the saddle. It's for a free site and an ideal gas at 1 Torr, and holds while adsorbed molecules mostly desorb again. None is given where they would mostly fill the site.", "rates": [{"celsius": 100, "log10_per_second": {"r²SCAN+rVV10": 0.8, "HSE06-D3(BJ)": -2.2, "rev-vdW-DF2": 0.4, "RPBE": -4.3, "ωB97M-V": -5.2}, "spread_in_decades": 6.0}, {"celsius": 200, "log10_per_second": {"r²SCAN+rVV10": 1.1, "HSE06-D3(BJ)": -1.3, "rev-vdW-DF2": 0.7, "RPBE": -2.9, "ωB97M-V": -3.6}, "spread_in_decades": 4.7}, {"celsius": 300, "log10_per_second": {"r²SCAN+rVV10": 1.3, "HSE06-D3(BJ)": -0.6, "rev-vdW-DF2": 1.0, "RPBE": -2.0, "ωB97M-V": -2.6}, "spread_in_decades": 3.9}, {"celsius": 400, "log10_per_second": {"r²SCAN+rVV10": 1.5, "HSE06-D3(BJ)": -0.2, "rev-vdW-DF2": 1.2, "RPBE": -1.3, "ωB97M-V": -1.8}, "spread_in_decades": 3.3}]}, {"of": "From the adsorbed complex over the saddle. The molecule can desorb instead, so this doesn't rank gases by how readily they react.", "rates": [{"celsius": 100, "log10_per_second": {"r²SCAN+rVV10": 7.4, "HSE06-D3(BJ)": 5.8, "rev-vdW-DF2": 7.9, "RPBE": null, "ωB97M-V": 1.9}, "spread_in_decades": 6.0}, {"celsius": 200, "log10_per_second": {"r²SCAN+rVV10": 8.3, "HSE06-D3(BJ)": 7.0, "rev-vdW-DF2": 8.7, "RPBE": null, "ωB97M-V": 4.0}, "spread_in_decades": 4.7}, {"celsius": 300, "log10_per_second": {"r²SCAN+rVV10": 8.9, "HSE06-D3(BJ)": 7.9, "rev-vdW-DF2": 9.3, "RPBE": null, "ωB97M-V": 5.3}, "spread_in_decades": 4.0}, {"celsius": 400, "log10_per_second": {"r²SCAN+rVV10": 9.4, "HSE06-D3(BJ)": null, "rev-vdW-DF2": 9.7, "RPBE": null, "ωB97M-V": 6.3}}]}, {"of": "Backwards from the path's end over the saddle.", "rates": [{"celsius": 100, "log10_per_second": {"r²SCAN+rVV10": -33.7, "HSE06-D3(BJ)": -35.8, "rev-vdW-DF2": -28.6, "RPBE": -26.9, "ωB97M-V": -42.2}, "spread_in_decades": 13.6}, {"celsius": 200, "log10_per_second": {"r²SCAN+rVV10": -23.7, "HSE06-D3(BJ)": -25.3, "rev-vdW-DF2": -19.6, "RPBE": -18.3, "ωB97M-V": -30.4}, "spread_in_decades": 10.8}, {"celsius": 300, "log10_per_second": {"r²SCAN+rVV10": -17.1, "HSE06-D3(BJ)": -18.5, "rev-vdW-DF2": -13.8, "RPBE": -12.7, "ωB97M-V": -22.6}, "spread_in_decades": 8.8}, {"celsius": 400, "log10_per_second": {"r²SCAN+rVV10": -12.5, "HSE06-D3(BJ)": -13.6, "rev-vdW-DF2": -9.6, "RPBE": -8.7, "ωB97M-V": -17.2}, "spread_in_decades": 7.6}]}]}, "notes": ["CCSD(T) on a cluster gave no energy for the arriving gas, the saddle and the adsorbed complex. A closed shell or a doublet on the cluster can't stand for the slab's spin.", "In rev-vdW-DF2 the atoms' moments differ much from r²SCAN+rVV10's in the saddle.", "In RPBE the atoms' moments differ much from r²SCAN+rVV10's in the saddle."], "states": {"about": "All of these are r²SCAN+rVV10's, unless a key names another method. An atom's number is its place in the cell, and a bonded neighbour is any atom within about 1.3 times the sum of the covalent radii, which at a saddle can be a mere contact. Energies count from the surface before the step, with any arriving gas far away. An imaginary wavenumber is from DFT's curvature along a direction that the optimiser's model gave, so its size is a lower limit. Stiff vibrations are the harmonic ones above 1300 cm⁻¹, of the atoms around the reacting bonds alone. Atoms' moments are Hirshfeld's. A slab's gap and edges are those of the whole thin slab at its k-points, surface states and underside included, so they aren't the material's own. Where a molecule has no bound empty level, its LUMO is a state of its box. The dipole is the whole cell's, and is positive where its positive end is on top.", "in_order": [{"state": "the surface before the step", "is": "a minimum", "lengths_Å": {"Si112–H113": 1.46}, "stiff_vibrations_per_cm": [2314], "bonded_neighbours_Å": {"Si112": "H113 1.46, O105 1.60, Cl115 2.04, Cl114 2.05", "H113": "Si112 1.46"}, "bader_charges_e": {"Si112": 3.07, "H113": -0.67}, "gap_eV": {"r²SCAN+rVV10": 6.72, "HSE06-D3(BJ)": 7.81}, "band_edges_from_the_vacuum_eV": {"r²SCAN+rVV10": {"highest_filled": -8.09, "lowest_empty": -1.38}, "HSE06-D3(BJ)": {"highest_filled": -9.0, "lowest_empty": -1.19}}, "dipole_e_Å": 0.06}, {"state": "the arriving gas", "is": "a molecule of O₃", "bonded_neighbours_Å": {"O116": "O117 1.27", "O118": "O117 1.27"}, "bader_charges_e": {"O116": -0.1, "O118": -0.1}, "moments_muB": {"molecule": 0.0, "O116": 0.34, "O118": -0.34}, "homo_lumo_gap_eV": {"r²SCAN+rVV10": 2.37, "HSE06-D3(BJ)": 4.42}}, {"state": "the adsorbed complex", "is": "a minimum off the path, the lowest that was found with the gas whole, which may lie at another site", "energy_eV": -0.29, "lengths_Å": {"O116–Si112": 3.28, "O116–O85": 2.9}, "stiff_vibrations_per_cm": [2320], "bonded_neighbours_Å": {"O85": "Si81 1.61, Si61 1.62", "Si112": "H113 1.46, O105 1.60, Cl114 2.05, Cl115 2.05", "O116": "O117 1.27"}, "bader_charges_e": {"O85": -1.67, "Si112": 3.07, "O116": -0.13, "sum over the atoms from the gas": -0.02}, "moments_muB": {"cell": 0.0, "O118": -0.31, "O116": 0.3}, "gap_eV": {"r²SCAN+rVV10": 2.22, "HSE06-D3(BJ)": 4.12}, "dipole_e_Å": 0.07}, {"state": "the path's start", "is": "a minimum", "energy_eV": -0.17, "lengths_Å": {"Si112–O116": 3.31, "H113–O118": 2.59, "Si112–H113": 1.47}}, {"state": "the saddle", "is": "a saddle", "energy_eV": 0.1, "lengths_Å": {"Si112–O116": 3.46, "H113–O118": 1.32, "Si112–H113": 1.65}, "angles_deg": {"H113–Si112–O116": 43, "Si112–H113–O118": 161}, "imaginary_wavenumber_per_cm": 841, "bonded_neighbours_Å": {"Si112": "O105 1.59, H113 1.65, Cl114 2.01, Cl115 2.03", "H113": "Si112 1.65", "O116": "O117 1.30", "O118": "O117 1.33"}, "bader_charges_e": {"Si112": 2.9, "H113": -0.2, "O116": -0.28, "O118": -0.24, "sum over the atoms from the gas": -0.39}, "moments_muB": {"cell": 0.0, "O116": 0.36, "O117": 0.21, "O118": -0.21, "Si112": -0.16}, "gap_eV": {"r²SCAN+rVV10": 1.8, "HSE06-D3(BJ)": 2.81}, "dipole_e_Å": 0.09}, {"state": "the path's end", "is": "a minimum", "energy_eV": -3.6, "lengths_Å": {"Si112–O116": 1.67, "H113–O118": 0.98, "Si112–H113": 3.17}, "stiff_vibrations_per_cm": [1459, 3588], "bonded_neighbours_Å": {"Si112": "O105 1.58, O116 1.67, Cl115 2.02, Cl114 2.03", "H113": "O118 0.98", "O116": "O117 1.51, Si112 1.67", "O118": "H113 0.98, O117 1.38"}, "bader_charges_e": {"Si112": 3.2, "H113": 0.58, "O116": -0.9, "O118": -0.49, "sum over the atoms from the gas": -1.42}, "gap_eV": {"r²SCAN+rVV10": 4.67, "HSE06-D3(BJ)": 6.34}, "dipole_e_Å": 0.16}]}, "structures": {"about": "Positions in Å of the reacting groups and the atoms that hold them, with the vacuum along +z. The slab is periodic in its plane, so two bonded atoms may be printed a cell apart. The minima and saddles are r²SCAN+rVV10's.", "the path's start": "O105 4.98 11.61 14.22; Si112 5.71 11.30 15.61; H113 5.70 9.85 15.88; Cl114 7.62 11.97 15.64; Cl115 4.64 12.19 17.10; O116 3.01 9.42 15.35; O117 3.02 9.14 16.61; O118 3.90 8.36 17.00", "the saddle": "O105 4.96 11.64 14.22; Si112 5.56 11.38 15.67; H113 5.13 9.88 16.21; Cl114 7.57 11.52 15.75; Cl115 4.64 12.55 17.04; O116 2.86 9.24 15.31; O117 3.17 9.25 16.58; O118 4.44 8.91 16.78", "the path's end": "O105 4.96 11.64 14.21; Si112 4.57 11.13 15.65; H113 4.69 8.27 17.02; Cl114 6.17 10.33 16.61; Cl115 3.74 12.58 16.78; O116 3.45 9.91 15.39; O117 3.18 9.32 16.75; O118 3.77 8.07 16.76"}, "run_times": ["search for the lowest product with the learned potential PET-MAD and D3(BJ), 2 runs (117 to 118 atoms): 419 to 503 s each on 16 vCPUs (AMD EPYC).", "first guesses at the step's saddles with the learned potential PET-MAD and D3(BJ), 2 runs (117 to 118 atoms): 416 to 496 s each on 16 vCPUs (AMD EPYC).", "relaxations with a learned potential, and not DFT, 3 runs (115 to 118 atoms): 17 to 40 s each on one shared H100.", "checks of the proposed structures with the learned potential PET-MAD and D3(BJ), 3 runs (117 to 118 atoms): 24 to 178 s each on 8 vCPUs (AMD EPYC, Intel Xeon).", "r²SCAN+rVV10 relaxation in our DFT code, with the learned potential PET-MAD choosing the steps, 15 runs (112 to 118 atoms): 25 to 366 s each on 16 vCPUs (AMD EPYC, Intel Xeon).", "r²SCAN+rVV10 single point in our DFT code, with a search for lower electronic states, 20 runs (112 to 118 atoms): 40 to 451 s each on 16 vCPUs (AMD EPYC, Intel Xeon, Intel Xeon 6975P-C).", "r²SCAN+rVV10 relaxation of a molecule in our DFT code, with the learned potential PET-MAD choosing the steps, 3 runs (3 to 5 atoms): 18 to 55 s each on 8 vCPUs (AMD EPYC).", "r²SCAN+rVV10 single point of a molecule in our DFT code, with a search for lower electronic states, 4 runs (3 to 5 atoms): 19 to 57 s each on 8 vCPUs (AMD EPYC).", "search for the step's paths with the learned potential PET-MAD and D3(BJ) (118 atoms): 6,659 s on 16 vCPUs (AMD EPYC).", "searches for saddles and their ends with a learned potential, and not DFT, 3 runs (118 atoms): 18 to 35 s each on one shared H100.", "r²SCAN+rVV10 search for saddles and their ends in our DFT code, with the learned potential PET-MAD choosing the steps (118 atoms): 7,536 s on 16 vCPUs (AMD EPYC).", "rev-vdW-DF2 single point in our DFT code, with a search for lower electronic states, 2 runs (115 to 118 atoms): 59 to 214 s each on 16 vCPUs (Intel Xeon).", "RPBE single point in our DFT code, with a search for lower electronic states, 2 runs (115 to 118 atoms): 25 to 41 s each on 16 vCPUs (AMD EPYC, Intel Xeon).", "HSE06-D3(BJ) single point in our DFT code, with a search for lower electronic states, 2 runs (115 to 118 atoms): 16 to 21 s each on one H100.", "ωB97M-V single point in our DFT code, with a search for lower electronic states, 2 runs (115 to 118 atoms): 34 to 42 s each on one H100.", "rev-vdW-DF2 single point of a molecule in our DFT code, with a search for lower electronic states (3 atoms): 19 s on 8 vCPUs (AMD EPYC).", "RPBE single point of a molecule in our DFT code, with a search for lower electronic states (3 atoms): 10 s on 8 vCPUs (AMD EPYC).", "HSE06-D3(BJ) single point of a molecule in our DFT code, with a search for lower electronic states (3 atoms): 12 s on 8 vCPUs (AMD EPYC).", "ωB97M-V single point of a molecule in our DFT code, with a search for lower electronic states (3 atoms): 31 s on 8 vCPUs (AMD EPYC).", "rev-vdW-DF2 single points on 3 structures in our DFT code, with a search for lower electronic states (118 atoms): 304 s on 16 vCPUs (AMD EPYC).", "RPBE single points on 3 structures in our DFT code, with a search for lower electronic states (118 atoms): 192 s on 16 vCPUs (AMD EPYC).", "HSE06-D3(BJ) single points on 3 structures in our DFT code, with a search for lower electronic states (118 atoms): 48 s on one H100.", "ωB97M-V single points on 3 structures in our DFT code, with a search for lower electronic states (118 atoms): 97 s on one H100.", "r²SCAN+rVV10 single points on 3 structures in our DFT code, with a search for lower electronic states (118 atoms): 570 s on 16 vCPUs (AMD EPYC).", "r²SCAN+rVV10 force constants by finite differences in our DFT code, 4 runs (115 to 118 atoms): 297 to 2,498 s each on 16 vCPUs (AMD EPYC, Intel Xeon).", "r²SCAN+rVV10 force constants by finite differences in our DFT code (3 atoms): 103 s on 8 vCPUs (AMD EPYC).", "single points of a molecule or a capped cluster in HSE06-D3(BJ), ωB97M-V, r²SCAN+rVV10, in a triple-zeta basis, in our DFT code, 2 runs (6 to 9 atoms): 5 to 10 s each on 8 vCPUs (AMD EPYC, AMD EPYC 9755).", "CCSD(T) of a molecule or a capped cluster in a triple-zeta basis, with MP2 in a quadruple-zeta one, in our DFT code (6 atoms): 19 s on 8 vCPUs (AMD EPYC 9755).", "CCSD(T) of a molecule or a capped cluster in a triple-zeta basis, with MP2 in a quadruple-zeta one, in our DFT code (9 atoms): 43 s on 16 vCPUs (Intel Xeon Platinum 8488C)."]}